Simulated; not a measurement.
{"step": "SiI* + H* → HI* + Si*", "face": "HfSi(210)", "about": "Part of a network of reactions for the thermal atomic layer deposition of HfSi on itself. The slab was cut from the crystal at rev-vdW-DF2's lattice (a = 6.878, b = 3.778, c = 5.234 Å), and is 6.0 Å thick, with its lowest 42% of atoms held and Si outermost. In rev-vdW-DF2 it had the lowest surface energy of 39 endings of 9 low-index faces that aren't polar, each in its smallest cell, at chemical potentials midway between those of the film's equilibria with its two neighbouring solids. In rev-vdW-DF2's tests of this slab with Cl, CO and an adatom, a finer k-mesh than the energies' moved an energy of adsorption by up to 0.004 eV (0.2%), a wider cell (where the site was the same) by 0.009 eV (0.5%), and more held layers by 0.07 eV (4.1%), where the percentages are of those energies' mean size.", "method": "Plane-wave PAW DFT in our DFT code. rev-vdW-DF2 made the structures and vibrations, from starts that learned potentials proposed, and r²SCAN+rVV10, optB88-vdW and RPBE are single points on those structures. optB88-vdW is close kin to rev-vdW-DF2, so their agreement shows little, and RPBE has no dispersion, so it binds large fragments too weakly. A star marks what is adsorbed. Each fragment is alone in its cell on a clean face, where a film that grows is crowded and rough. Energies are electronic, with no zero-point energy unless they say so. The slab is Hf24Si24, with its lowest 20 atoms held, in a cell of 1.07 nm² by 22.5 Å, with a dipole correction. Its k-mesh is 2×2 shifted for structures and 3×3 for energies, which are extrapolated from a Gaussian smearing of 0.2 eV. Each energy had a search for lower electronic states. rev-vdW-DF2's also tested for a magnet, and the other methods have spin only where it found one. Wavenumbers are with the slab held still, so by the reduced mass the stretch of a bond to one of its atoms is too low, by up to about half where that atom is much the lighter. Reactants and products are each at their lowest found, and apart, from runs that aren't among those timed here. Atoms count as bonded within 1.22 times the sum of their covalent radii plus 0.1 Å, and hollows of different stacking aren't told apart.", "search": "The learned potential PET-MAD began 36 scans and 80 guesses with the bonds half made, and refined the lowest. DFT tried 1 of the lowest paths, and a lower one may exist. Moves between sites and conformers are taken to be faster than the step. One calculator jumped between all these structures, which is the likely cause of any warning on its trajectory's energy.", "known_errors": ["Against 15 barriers of small molecules on Ru, Rh, Ir and NiAl, derived from measurements (three are those of functionals that match molecular beams, one of them RPBE), the mean absolute error was 0.41 eV (46% of the mean size) in rev-vdW-DF2, 0.50 (55%) in r²SCAN+rVV10, 0.35 (39%) in optB88-vdW and 0.16 (18%) in RPBE. On average rev-vdW-DF2 put the 7 from the gas 0.56 eV (77%) too low, the 5 splittings on the surface 0.29 eV (31%) too low and the 3 recombinations 0.28 eV (22%) too high. In rev-vdW-DF2, 29 differences between them of over 0.2 eV (0.87 on average) were 58% off, and 86% had the right sign. So rev-vdW-DF2 missed our pass mark (0.2 eV and 25%, with differences under 50% off and 85% right in sign). RPBE met it. Trends between faces are barely tested. No measured case had a halogen, a precursor or a large ligand, or was on Mo or a silicide.", "A random 162 steps were searched again on PET-MAD alone, about three times as hard and from another seed. In rev-vdW-DF2 its top was over 0.1 eV lower (about 14% of a typical barrier) in 24, and that much higher in 11. Only 10 of the lower ones were converged saddles that lead to the products, and those were at most 0.5 eV lower.", "As a test of the program alone, VASP made r²SCAN+rVV10 single points on the same structures for 1099 steps of smaller fragments without spin. Its barriers differed from our DFT code's by a mean 0.004 eV (0.6% of their mean size), and by at most 0.03."], "outcome": "On the lowest proposed path DFT couldn't converge this step's saddle, so the barrier is only an estimate, which may be too high or too low. The top is no stationary point: DFT relaxed it with its reacting coordinates held where PET-MAD's path was highest, and with springs on any other bond within the adsorbate that was about to part. ", "reaction_energy_eV": {"rev-vdW-DF2": 0.96, "r²SCAN+rVV10": 0.93, "optB88-vdW": 1.01, "RPBE": 0.83, "range": "0.18 eV, 19% of their mean size (0.08 eV without RPBE)", "signs": "agree"}, "in_rev-vdW-DF2": {"apart": {"SiI*": "Si to 2 Hf and 1 Si; I to 1 Hf", "H*": "H to 2 Hf", "HI*": "I to 1 Hf", "Si*": "Si to 3 Hf and 2 Si"}, "at_the_top": {"bonds_to_the_slab_Å": {"Si1–Si(s)": [2.56, 2.79], "Si1–Hf(s)": [2.62, 2.63], "I2–Hf(s)": [3.01], "H3–Hf(s)": [2.29]}, "own_bonds_Å": {"I2–H3": 1.74}, "bader_charge_e": -0.72, "bader_charges_e": {"Si1": -0.39, "I2": -0.2, "H3": -0.13}, "work_function_eV": {"clean": 4.4, "with_it": 4.64}, "d_band_centre_of_the_bonded_atoms_when_clean_eV": 1.4, "largest_move_of_a_slab_atom_Å": 0.17, "wavenumbers_cm-1": "130i 41 74 98 102 232 284 418 1236", "structure_Å": "Si1 0.00 0.00 1.27; I2 0.84 -4.20 2.70; H3 -0.07 -4.98 1.43; Si(s) -0.98 -1.69 -0.72; Hf(s) 1.46 -0.48 -0.85; Hf(s) -1.69 1.02 -0.47; Si(s) 0.74 2.08 -0.02; Hf(s) 0.77 -3.68 -0.27"}}, "run_times": ["a search for a fragment's poses with the learned potential PET-MAD (50 atoms): 102 s on 16 vCPUs (Intel Xeon).", "a search for a step's saddles with the learned potential PET-MAD (51 atoms): 1,095 s on 16 vCPUs (AMD EPYC).", "rev-vdW-DF2 search for a saddle and its ends in our DFT code, with the learned potential PET-MAD choosing the steps (51 atoms): 307 s on 16 vCPUs (Intel Xeon).", "rev-vdW-DF2 relaxation of a slab in our DFT code (48 atoms): 69 s on 16 vCPUs (Intel Xeon).", "rev-vdW-DF2 single point on a slab in our DFT code, with a search for lower electronic states, 3 runs (48 to 51 atoms): 25 to 259 s each on 16 vCPUs (AMD EPYC, Intel Xeon).", "r²SCAN+rVV10 single point on a slab in our DFT code, with a search for lower electronic states, 2 runs (48 to 51 atoms): 90 to 239 s each on 16 vCPUs (AMD EPYC, Intel Xeon).", "optB88-vdW single point on a slab in our DFT code, with a search for lower electronic states, 2 runs (48 to 51 atoms): 50 to 97 s each on 16 vCPUs (AMD EPYC, Intel Xeon).", "RPBE single point on a slab in our DFT code, with a search for lower electronic states, 2 runs (48 to 51 atoms): 24 to 52 s each on 16 vCPUs (AMD EPYC, Intel Xeon).", "rev-vdW-DF2 force constants of an adsorbate by finite differences in our DFT code (51 atoms): 154 s on 16 vCPUs (AMD EPYC)."]}